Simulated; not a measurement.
{"formula": "Bi6CdNb3O18", "space_group": "P1", "property": "relaxed structure and formation energy", "method": {"name": "r²SCAN", "program": "dft", "known_error": "On oxides and halides in our tests, it missed measured formation enthalpies by 0.07 eV per atom and volumes by 1% on average. Its competing phases and elements may have used any of our builds. Put on one zero, their energies agreed within 0.13 meV per atom in nine of ten, but about one magnetic run in fifty ended in another state."}, "notes": ["A learned potential took the relaxation's first steps, and DFT finished it. No distortion of lower symmetry was looked for, except any that an order of spins or orbitals brings, so the crystal may be unstable against one.", "The values with spin–orbit coupling rest on a further run, with no atom moved and the spins started along c. All the others leave it out. In our tests on four compounds of Pb, formation energies lay 0.12 eV per atom below measured enthalpies on average without the coupling, and 0.03 below with it.", "The hull is built from a list of measured and predicted phases of these elements, in the same method. Most of those were relaxed by a learned potential and then loosely by DFT, which in a few left the potential's cell as it was.", "In our tests the cohesive energies of 22 transition metals missed by 0.4 eV per atom on average, and a compound carries its elements' errors in proportion.", "Without spin–orbit coupling, which lowers free atoms of Tl, Pb, Bi and Po, the cohesive energy is too high.", "A label such as Bi1 counts that element's sites, in the structure's order.", "Our list of phases has no other structure of this formula, so none was compared.", "The gap of an oxide of Zn, Cd, In or tetravalent Sn in r²SCAN is often half the real one.", "r²SCAN can choose the wrong magnetic order, or give one to a crystal that really has none."], "caution": "Some of these results are doubtful; see the notes after them.", "values": {"formation_energy_eV_per_atom": -1.9, "energy_above_hull_meV_per_atom": 24, "cohesive_energy_eV_per_atom": 4.94, "band_gap_eV": 0.44, "gap_is_direct": false, "least_direct_gap_eV": 0.62, "density_g_per_cm3": 7.97, "volume_Å3_per_atom": 14.38, "magnetic_order": "ferromagnetic", "kind_of_order_is_decided_in_this_method": false, "net_moment_μB_per_formula_unit": 1.0, "formation_energy_with_spin_orbit_eV_per_atom": -1.799, "band_gap_with_spin_orbit_eV": 0.43, "dimensions_of_bonding": 3, "is_polar": true, "nearest_neighbours_Å": {"Nb–O": 1.82, "Bi–O": 2.12, "Cd–O": 2.13}, "neighbours": {"Bi1, Bi2 and Bi5": "6 O at 2.12 to 2.78 Å [more O from 3.26 Å]", "Bi3": "8 O at 2.24 to 2.87 Å [1 more O at 3.29 Å]", "Bi4": "6 O at 2.16 to 2.79 Å", "Bi6": "7 O at 2.18 to 2.78 Å [1 more O at 3.03 Å]", "Cd": "6 O (5 at 2.13 to 2.38 and 1 at 2.67 Å) [CdO₆ octahedron, uneven bonds, angles 70 to 113°]", "Nb1 and Nb3": "6 O at 1.84 to 2.23 Å [NbO₆ octahedron, uneven bonds, angles 76 to 102°]", "Nb2": "6 O (5 at 1.82 to 2.12 and 1 at 2.54 Å) [NbO₆ octahedron, uneven bonds, angles 73 to 106°]", "O1 and O7": "1 Nb at 1.82 to 1.84 Å and 2 Bi at 2.49 to 2.64 Å", "O2": "1 Cd at 2.13 Å and 2 Bi at 2.23 and 2.24 Å", "O3 and O4": "1 Nb at 1.98 to 2.12 Å, 1 Cd at 2.24 to 2.38 Å and 2 Bi at 2.25 to 2.41 Å", "O5": "4 Bi at 2.16 to 2.43 Å", "O6": "4 Bi (3 at 2.18 to 2.24 and 1 at 2.70 Å)", "O8": "2 Nb at 2.23 and 2.54 Å and 2 Bi at 2.27 and 2.33 Å", "O9": "2 Nb at 1.89 and 2.06 Å (157° apart) and 1 Bi at 2.87 Å", "O10": "2 Nb at 1.86 and 2.09 Å (161° apart)", "O11 and O12": "1 Nb at 1.89 to 1.95 Å, 1 Cd at 2.23 to 2.32 Å and 1 Bi at 2.24 to 2.26 Å", "O13": "2 Bi at 2.18 and 2.34 Å, 1 Nb at 2.20 Å and 1 Cd at 2.67 Å", "O14": "1 Nb at 1.84 Å and 2 Bi at 2.39 and 2.78 Å", "O15 and O16": "4 Bi (3 at 2.12 to 2.42 and 1 at 2.75 to 2.79 Å)", "O17": "2 Nb at 1.93 and 2.19 Å (143° apart) and 2 Bi at 2.59 and 2.78 Å", "O18": "2 Nb at 1.96 and 2.17 Å (145° apart) and 2 Bi at 2.50 and 2.82 Å"}, "shortest_distances_of_other_pairs_Å": {"Bi–Nb": 3.29, "Bi–Cd": 3.37, "Bi–Bi": 3.49, "Cd–Nb": 3.83, "Nb–Nb": 3.87}, "lowest_mixture_of_other_formulas": [{"formula": "Bi4Nb2O11", "space_group": "P-1", "share_of_atoms": 0.759, "formation_energy_eV_per_atom": -2.01, "structure_is_by_analogy": true}, {"formula": "Bi2Cd4O9", "space_group": "P-3c1", "share_of_atoms": 0.134, "formation_energy_eV_per_atom": -1.134, "structure_is_from": "Alexandria"}, {"formula": "BiNbO4", "space_group": "Pnna", "share_of_atoms": 0.107, "formation_energy_eV_per_atom": -2.304, "structure_is_from": "the Materials Project"}], "energy_above_that_mixture_meV_per_atom": 24}, "structure": {"cell": {"a": 5.468, "b": 5.571, "c": 13.48, "alpha": 89.48, "beta": 78.73, "gamma": 89.94}, "sites": [["Bi", "1a", 0, 0, 0], ["Bi", "1a", 0.0387, 0.5278, 0.804], ["Bi", "1a", 0.2772, 0.5615, 0.3966], ["Bi", "1a", 0.4235, 0.531, 0.0014], ["Bi", "1a", 0.5937, 0.0503, 0.8076], ["Bi", "1a", 0.7845, 0.0455, 0.3929], ["Cd", "1a", 0.8658, 0.6024, 0.2215], ["Nb", "1a", 0.1912, 0.1066, 0.5797], ["Nb", "1a", 0.3596, 0.1202, 0.2329], ["Nb", "1a", 0.6871, 0.6016, 0.5776], ["O", "1a", 0.0395, 0.1405, 0.7128], ["O", "1a", 0.0289, 0.6319, 0.0652], ["O", "1a", 0.0413, 0.3182, 0.3026], ["O", "1a", 0.1291, 0.8618, 0.2933], ["O", "1a", 0.2663, 0.3004, 0.9025], ["O", "1a", 0.3067, 0.8161, 0.9026], ["O", "1a", 0.3499, 0.1147, 0.0985], ["O", "1a", 0.3791, 0.1604, 0.4185], ["O", "1a", 0.3967, 0.4126, 0.5863], ["O", "1a", 0.4541, 0.9026, 0.5919], ["O", "1a", 0.484, 0.4456, 0.2444], ["O", "1a", 0.6636, 0.9704, 0.245], ["O", "1a", 0.6775, 0.6693, 0.4177], ["O", "1a", 0.7209, 0.6159, 0.7104], ["O", "1a", 0.7574, 0.3149, 0.8946], ["O", "1a", 0.8036, 0.8198, 0.8936], ["O", "1a", 0.9313, 0.3584, 0.53], ["O", "1a", 0.9735, 0.8725, 0.5319]], "relaxed_in": "r²SCAN", "before_relaxation": {"source": "a guess, made by putting other elements into another crystal's structure, and relaxing or resizing it with learned potentials", "space_group": "P1", "cell": {"a": 5.536, "b": 5.638, "c": 13.385, "alpha": 89.52, "beta": 78.48, "gamma": 89.68}, "sites": [["Bi", "1a", 0, 0, 0], ["Bi", "1a", 0.0287, 0.516, 0.8], ["Bi", "1a", 0.2663, 0.5567, 0.3961], ["Bi", "1a", 0.4125, 0.5252, 0.0007], ["Bi", "1a", 0.604, 0.0331, 0.8019], ["Bi", "1a", 0.7718, 0.0506, 0.3968], ["Cd", "1a", 0.8572, 0.6055, 0.2249], ["Nb", "1a", 0.1849, 0.0948, 0.5779], ["Nb", "1a", 0.344, 0.1226, 0.2368], ["Nb", "1a", 0.6768, 0.5937, 0.5784], ["O", "1a", 0.0235, 0.147, 0.7139], ["O", "1a", 0.0263, 0.6404, 0.0681], ["O", "1a", 0.0427, 0.3261, 0.3012], ["O", "1a", 0.119, 0.8644, 0.2953], ["O", "1a", 0.2443, 0.3071, 0.9044], ["O", "1a", 0.3118, 0.8227, 0.9057], ["O", "1a", 0.3374, 0.1222, 0.1011], ["O", "1a", 0.3497, 0.1659, 0.4262], ["O", "1a", 0.4007, 0.4012, 0.5973], ["O", "1a", 0.4444, 0.9014, 0.5971], ["O", "1a", 0.492, 0.4377, 0.2492], ["O", "1a", 0.644, 0.9672, 0.2502], ["O", "1a", 0.6611, 0.6653, 0.4265], ["O", "1a", 0.7107, 0.6427, 0.7141], ["O", "1a", 0.739, 0.319, 0.8914], ["O", "1a", 0.8133, 0.8233, 0.8918], ["O", "1a", 0.9331, 0.3686, 0.5367], ["O", "1a", 0.9716, 0.869, 0.5368]]}}, "notes_on_the_results": {"notes": ["Through its 6 to 8 O, each Bi shares faces with 0 to 1 Cd and 0 to 2 Nb, edges with 2 to 6 Bi, 0 to 2 Cd and 0 to 4 Nb, and corners with 2 Bi, 0 to 1 Cd and 1 to 2 Nb. Through its 6 O, Cd shares a face with 1 Bi, edges with 2 Bi, and corners with 3 Bi and 5 Nb. Through its 6 O, Nb1 shares a face with 1 Bi, an edge with 1 Bi, and corners with 4 Bi and 5 Nb (Nb–O–Nb 143 to 161°). Through its 6 O, Nb2 shares a face with 1 Bi, edges with 2 Bi, and corners with 3 Bi, 4 Cd and 1 Nb (Nb–O–Nb 148°). Through its 6 O, Nb3 shares edges with 3 Bi, and corners with 3 Bi, 1 Cd and 4 Nb (Nb–O–Nb 143 to 161°).", "The formation energy is relative to rhombohedral Bi, hcp Cd, bcc Nb and O₂ molecules.", "The magnetic order is undecided, since the lowest states are too close to rank with confidence.", "The band gap runs from the top of the valence bands at a point near k = (0.27, 0.43, −0.35) in the majority spin to the bottom of the conduction bands at the zone-boundary point k = (0, 0, 0.5) in the other. The least direct gap within one spin lies at the zone-boundary point k = (0, 0.5, 0.5). Here k is in the reciprocal axes of the conventional cell.", "Spin–orbit coupling changes the gap by at most a third, and on average narrows the direct gaps by under a third of the least one, so the bands are taken not to be inverted by it."]}, "run_times": {"relaxation_and_ground_state": ["The learned potential PET-MAD, first guess at the structure, which DFT may not use (28 atoms): 18 s on 4 vCPUs (AMD EPYC).", "r²SCAN single point, 25 runs: from 17 s (28 atoms, 36 k-points, spin-polarised, light settings) to 5.3 min (56 atoms, 60 k-points, spin-polarised) on 16 vCPUs (Intel Xeon), summing to 28 min.", "r²SCAN relaxation (28 atoms, 112 k-points, spin-polarised, 12 steps): 4.3 min on 16 vCPUs (Intel Xeon).", "r²SCAN single point with band energies, 3 runs (28 atoms, spin-polarised): from 48 s (36 k-points, bands at 19 k-points) to 4.6 min (120 k-points, bands at 180 k-points) on 16 vCPUs (Intel Xeon), summing to 8.0 min.", "r²SCAN+SOC single point with band energies, 2 runs (28 atoms, 36 k-points): 2.4 min (bands at 19 k-points) and 2.8 min (with a search for the band edges over many further k-points) on 16 vCPUs (Intel Xeon).", "Together these used 12 vCPU-hours."]}}